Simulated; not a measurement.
{"formula": "KNa2SbBr6", "space_group": "R3", "property": "Bader charges", "method": {"name": "r²SCAN+rVV10, with Bader's analysis of the density", "program": "our DFT code", "known_error": "In our tests on over 100 crystals, our DFT code's and VASP's mean charges of an element differed by 0.01 e in the median, and by about 0.3 e at most, in perchlorates, where our DFT code's match a calculation with all the electrons."}, "notes": ["A Bader charge is not an oxidation state: in a salt it's usually smaller, and in an alloy it also counts how the atoms share the space.", "Our own script averages the atoms' charges, and gives any maximum of the density on a bond between two like atoms of a non-metal or metalloid to those atoms.", "The values leave out spin–orbit coupling.", "The remaining notes are on the crystal's structure and ground state.", "The gap of a halide in r²SCAN+rVV10 is typically 25 to 35% too narrow, by our tests.", "With spin–orbit coupling a gap in r²SCAN+rVV10 is usually too narrow, so it needn't be nearer the real one than the gap without."], "values": {"mean_charges_e": {"K": 0.85, "Na": 0.87, "Sb": 1.46, "Br": -0.68}, "mean_basin_volumes_Å3": {"K": 21.9, "Na": 9.6, "Sb": 21.0, "Br": 42.4}}, "structure": {"cell": {"a": 7.455, "c": 20.129}, "sites": [["K", "3a", 0, 0, 0], ["Na", "3a", 0, 0, 0.1941], ["Na", "3a", 0, 0, 0.7127], ["Sb", "3a", 0, 0, 0.5194], ["Br", "9b", 0.01, 0.332, 0.1119], ["Br", "9b", 0.0708, 0.715, 0.273]], "relaxed_in": "r²SCAN+rVV10", "starting_structure": "a calculated one from the Alexandria database"}, "ground_state": {"method": "r²SCAN+rVV10", "program": "our DFT code", "energy_above_hull_meV_per_atom": 35, "magnetic_order": "none"}, "run_times": {"this_property": ["Our DFT code, r²SCAN+rVV10 single point with Bader charges (10 atoms, 5×5×5 k-mesh): 42 s on 4 vCPUs (Intel Xeon)."]}}